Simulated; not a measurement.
{"material": "amorphous Ge₂₂Te₇₈", "family": "selector and phase-change alloys", "design": {"base": "Te", "second": "Ge", "second_percent": 22, "third": null, "third_percent": 0, "fourth": null, "fourth_percent": 0}, "nominal_atomic_percent": {"Ge": 22.0, "Te": 78.0}, "method": "One cell of this glass, which learned potentials quenched from the melt and DFT then relaxed. One cell's values scatter about the glass's. The melts were cooled under a load, which was chosen to bring six trial glasses near their measured densities. So fast a quench leaves more disorder than a real glass has, and the composition may really crystallise or unmix. VASP then calculated the cells in r²SCAN+rVV10 at one k-point, without spin. A learned potential proposes how the ions follow a strain or a field, and directions in which it slides are pinned. That can leave one cell's modulus a fifth too high. The moduli are Voigt's averages, an upper bound. Neighbours are counted within 0.4 Å of the sum of their covalent radii but not across four-membered rings, and their means are over the atoms. The mean bond length averages each kind of bond's median. The formation energy is from the elements' crystals and molecules, with no correction. The electrons' responses are plain r²SCAN's. The spectrum is of independent electrons on a finer mesh, with the empty bands raised by HSE06's shift. Tauc's line is fitted where α is 100,000 to 400,000 per cm. The index is at 1550 nm, from that spectrum alone. The index leaves out the defects' absorption, below the Tauc gap or under 0.25 eV in r²SCAN. A nearly gapless cell's index can be a fifth from the others'.", "check_against_measurements": {"summary": "Against measurements on chalcogenide films and glasses, this method's mean error, and its root-mean-square error in a change, were: density 3% low and 4% (32 cases, and 1 with no value); Young's modulus 14% low and 20% (32 cases); index 7% high and 11% (18 cases); dielectric constant κ 4% high and 24% (8 cases, and 2 with no value); Tauc gap 22% low and 29% (27 cases). Over amorphous materials of all sorts, they were 1% high and 2% for 50 bond lengths, and 1% high and 13% for 53 coordination numbers. Between like materials the Tauc gap did no better than predicting no change. There were too few cases to judge dielectric constant κ. No formation energy or thermal conductivity was compared.", "properties": {"density": {"bar": "met", "least_change_taken_as_resolved": "10%"}, "Young's modulus": {"bar": "missed, with an error in a change of 20%, against a bar of 13% and 44% for predicting no change", "least_change_taken_as_resolved": "22%"}, "refractive index": {"bar": "missed, with an error in a change of 11%, against a bar of 3.5% and 22% for predicting no change", "least_change_taken_as_resolved": "13%"}, "mean bond length": {"bar": "missed, with an error in a change of 2.7% among films, against a bar of 2% and 22% for predicting no change", "least_change_taken_as_resolved": "4%"}, "mean coordination number": {"bar": "missed, with an error in a change of 13% (15% among films), against a bar of 10% and 69% for predicting no change", "least_change_taken_as_resolved": "17%"}}, "failed": {"Tauc gap, between like materials": "an error in a change of 29%, against a bar of 9% and 24% for predicting no change"}}, "atoms_in_the_cell": {"Ge": 22, "Te": 78}, "density_g_per_cm3": 5.404, "youngs_modulus_gpa": 19.882, "mean_coordination": 2.62, "mean_bond_length_angstrom": 2.715, "formation_energy_ev_per_atom": 0.066, "bulk_modulus_gpa": 15.898, "shear_modulus_gpa": 7.697, "failures": [], "structure_from_the_learned_potential": {"cubic_cell_side_angstrom": 15.107, "positions_angstrom": {"Ge": [[1.182, 0.209, 12.602], [12.157, 5.395, 13.35], [1.025, 7.301, 3.763], [2.41, 13.025, 8.114], [1.582, 6.684, 8.999], [9.161, 14.096, 5.139], [7.904, 8.733, 10.475], [5.525, 5.98, 9.059], [14.514, 7.913, 11.723], [12.206, 15.015, 2.307], [9.557, 13.121, 11.503], [0.368, 9.436, 6.871], [3.045, 9.104, 1.035], [12.983, 11.961, 0.312], [1.962, 12.107, 4.789], [4.208, 0.757, 4.403], [13.265, 12.847, 12.21], [2.14, 2.92, 15.072], [2.436, 0.267, 7.264], [6.873, 9.075, 13.51], [9.005, 0.84, 8.758], [8.554, 6.824, 6.705]], "Te": [[15.017, 11.671, 13.766], [4.107, 12.032, 6.47], [13.734, 8.013, 3.069], [3.289, 5.019, 7.844], [13.692, 14.613, 5.9], [1.109, 10.626, 1.788], [3.377, 12.496, 2.443], [9.807, 5.402, 14.465], [6.651, 10.45, 8.945], [6.419, 5.521, 0.931], [14.461, 14.685, 10.843], [6.333, 7.148, 11.843], [9.669, 14.382, 2.241], [3.589, 0.831, 0.372], [5.362, 5.057, 4.699], [12.742, 1.132, 0.067], [14.788, 9.966, 10.108], [7.019, 13.981, 11.736], [10.631, 6.025, 1.917], [4.825, 1.333, 6.878], [10.751, 6.392, 5.458], [11.637, 9.741, 0.181], [0.435, 2.62, 13.156], [3.653, 4.866, 14.131], [3.173, 2.976, 9.832], [9.094, 12.098, 9.058], [2.588, 9.009, 9.528], [13.413, 3.431, 1.655], [8.779, 4.54, 9.825], [7.363, 2.223, 10.237], [11.986, 7.382, 11.707], [5.016, 8.258, 7.649], [5.759, 14.195, 3.082], [9.077, 2.066, 2.529], [7.51, 14.031, 7.751], [4.344, 3.011, 3.013], [6.951, 14.667, 14.373], [9.476, 10.447, 5.835], [6.743, 8.107, 5.373], [5.109, 10.957, 13.281], [1.66, 15.093, 4.771], [9.113, 9.89, 12.492], [9.522, 10.865, 1.624], [14.281, 5.74, 14.921], [10.147, 2.083, 6.742], [1.569, 14.053, 14.853], [13.543, 12.807, 2.695], [11.476, 13.653, 14.02], [14.813, 8.431, 14.257], [2.409, 9.017, 5.133], [8.075, 5.27, 3.181], [5.218, 10.195, 2.068], [10.08, 8.764, 3.616], [7.684, 1.534, 4.853], [7.23, 8.248, 0.922], [0.664, 5.087, 5.187], [3.117, 9.083, 13.513], [7.236, 2.329, 14.527], [1.038, 3.216, 2.357], [7.22, 4.625, 7.372], [2.602, 6.645, 1.789], [5.301, 3.196, 12.661], [0.923, 1.981, 8.545], [12.696, 1.557, 4.256], [11.871, 3.198, 11.966], [3.557, 0.067, 11.437], [0.848, 5.784, 11.306], [7.465, 12.023, 4.507], [12.727, 4.432, 9.593], [9.712, 7.684, 8.893], [14.665, 6.615, 7.255], [12.74, 2.251, 7.968], [13.496, 9.923, 5.076], [12.177, 11.046, 10.706], [11.442, 12.538, 5.979], [10.931, 15.087, 10.232], [3.13, 12.58, 10.581], [0.008, 12.241, 7.574]]}}, "structure_relaxed_by_dft": {"cubic_cell_side_angstrom": 15.254, "positions_angstrom": {"Ge": [[1.211, 0.252, 12.84], [12.017, 5.505, 13.401], [1.001, 7.378, 3.829], [2.357, 13.372, 8.151], [1.777, 6.8, 9.308], [8.993, 14.139, 4.481], [7.93, 8.801, 10.457], [5.788, 6.278, 9.015], [14.649, 8.018, 12.001], [12.342, 15.187, 2.329], [9.613, 13.044, 11.687], [0.462, 9.478, 7.026], [3.003, 9.044, 0.944], [13.01, 11.999, 0.413], [1.843, 12.115, 4.923], [4.155, 0.693, 4.38], [13.578, 12.93, 12.441], [2.32, 3.013, 15.206], [2.377, 0.435, 7.271], [6.808, 9.025, 13.546], [9.228, 0.753, 8.826], [8.755, 7.041, 6.676]], "Te": [[15.195, 11.685, 14.164], [4.01, 12.224, 6.552], [13.734, 8.06, 3.443], [3.502, 5.069, 8.229], [14.134, 14.652, 6.231], [1.043, 10.567, 1.811], [3.128, 12.469, 2.477], [9.756, 5.559, 14.701], [6.737, 10.538, 8.901], [6.378, 5.58, 1.069], [14.622, 14.899, 11.099], [6.302, 7.13, 11.722], [9.708, 14.852, 2.03], [3.819, 0.872, 0.051], [5.253, 4.945, 4.726], [12.967, 0.999, 0.025], [15.002, 10.116, 10.44], [7.039, 13.782, 11.943], [10.611, 5.988, 2.095], [4.841, 1.243, 6.858], [10.97, 6.769, 5.37], [11.538, 9.87, 0.099], [0.498, 2.709, 13.375], [3.932, 4.892, 14.215], [3.408, 2.814, 10.034], [9.16, 12.204, 9.152], [2.835, 9.088, 9.727], [13.723, 3.483, 1.975], [9.044, 4.504, 9.822], [7.465, 2.258, 10.048], [12.145, 7.403, 11.617], [4.965, 8.421, 7.532], [5.658, 14.32, 2.913], [8.816, 2.402, 2.809], [7.493, 14.163, 8.046], [4.571, 2.954, 2.942], [7.057, 14.687, 14.518], [9.452, 10.741, 5.759], [6.937, 8.372, 5.384], [5.024, 10.922, 13.285], [1.554, 0.021, 4.811], [9.086, 9.862, 12.56], [9.378, 11.054, 1.434], [14.277, 5.673, 14.789], [10.57, 1.888, 6.84], [1.762, 14.246, 15.091], [13.517, 12.884, 2.817], [11.686, 13.826, 14.208], [14.673, 8.448, 14.612], [2.404, 9.14, 5.147], [7.973, 5.27, 3.414], [5.14, 10.232, 1.978], [10.097, 9.017, 3.532], [7.922, 1.22, 5.212], [7.2, 8.347, 0.916], [0.934, 5.22, 5.356], [3.155, 8.923, 13.578], [7.748, 2.106, 14.329], [1.367, 3.253, 2.428], [7.503, 4.793, 7.428], [2.441, 6.633, 1.76], [5.722, 3.192, 12.803], [1.044, 2.201, 8.696], [12.99, 1.752, 4.079], [11.695, 3.331, 11.982], [3.601, 0.137, 11.661], [0.911, 5.909, 11.581], [7.166, 12.272, 4.329], [12.923, 4.375, 9.685], [9.84, 7.837, 8.93], [15.044, 6.697, 7.442], [13.061, 2.035, 8.221], [13.743, 10.103, 5.281], [12.395, 11.205, 10.91], [10.967, 13.124, 5.811], [10.941, 15.138, 10.523], [3.169, 12.895, 10.565], [15.139, 12.474, 7.714]]}}, "run_times": ["melt and quench on a learned NEP in LAMMPS, and an anneal on PET-MAD-S 1.6, 6 runs (100 atoms): 692 to 1,194 s each on 4 vCPUs (AMD EPYC, Intel Xeon).", "r²SCAN+rVV10 relaxation in VASP, 6 runs (100 atoms): 1,185 to 2,951 s each on 16 vCPUs (AMD EPYC, Intel Xeon).", "r²SCAN response to a field in VASP, with no result, 3 runs: 76 to 128 s each on 16 vCPUs (Intel Xeon).", "r²SCAN+rVV10 elastic constants in VASP, 6 runs (100 atoms): 833 to 1,439 s each on 16 vCPUs (AMD EPYC, Intel Xeon).", "HSE06 levels in VASP, 4 runs (100 atoms): 172 to 254 s each on 16 vCPUs (AMD EPYC, Intel Xeon).", "r²SCAN optical spectrum in VASP, 4 runs (100 atoms): 440 to 545 s each on 16 vCPUs (AMD EPYC, Intel Xeon).", "r²SCAN response to a field in VASP (100 atoms): 3,956 s on 16 vCPUs (AMD EPYC)."]}